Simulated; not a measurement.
{"material": "amorphous Si₄₄Ge₁₆Se₂₆Te₁₄", "nominal_atomic_percent": {"Ge": 16.0, "Se": 26.0, "Si": 44.0, "Te": 14.0}, "how_its_cells_were_made": "A learned potential (a NEP) cooled 6 melts of about 100 atoms (starting temperature 1200 K) at 0.7 K/ps, under 0.3 GPa, and another, PET-MAD, annealed them. VASP, in r²SCAN+rVV10 without spin, then relaxed each glass's atoms and volume at 0 K. The melts were cooled under a load, which was chosen to bring six trial glasses near their measured densities. So fast a quench leaves more disorder than a real glass has, and the composition may really crystallise or unmix.", "cell": "Number 6 of 6. One cell's values scatter about the glass's.", "atoms_in_the_cell": {"Ge": 16, "Se": 26, "Si": 44, "Te": 14}, "structure": {"method": "A learned potential's quench, last relaxed in r²SCAN+rVV10 by our DFT code.", "cubic_cell_side_angstrom": 13.841, "positions_angstrom": {"Ge": [[5.22, 13.72, 4.6], [12.36, 7.15, 9.34], [6.6, 1.2, 12.04], [2.95, 3.21, 12.94], [3.5, 6.47, 9.52], [1.12, 2.83, 2.08], [11.9, 5.2, 5.53], [0.15, 8.36, 7.74], [10.8, 11.4, 1.78], [3.51, 5.46, 0.06], [11.63, 4.99, 2.29], [12.49, 11.45, 6.17], [0.01, 4.92, 1.23], [8.55, 5.71, 4.36], [5.29, 5.13, 5.92], [4.99, 3.09, 11.47]], "Se": [[3.05, 0.72, 4.4], [2.14, 6.76, 12.43], [3.22, 11.5, 7.64], [1.2, 11.33, 0.73], [13.77, 8.37, 2.96], [8.62, 11.32, 10.0], [10.45, 1.72, 3.58], [1.81, 8.63, 9.64], [0.58, 12.96, 6.17], [10.17, 13.74, 12.66], [12.55, 11.38, 9.22], [13.09, 8.74, 12.66], [12.5, 12.01, 3.41], [1.1, 13.55, 11.83], [6.75, 11.8, 0.12], [3.99, 13.66, 0.67], [5.9, 0.46, 6.87], [6.55, 1.22, 3.13], [2.55, 1.05, 8.56], [8.79, 5.51, 11.04], [10.35, 8.9, 5.83], [3.76, 9.21, 0.42], [9.02, 12.74, 2.64], [4.28, 9.65, 4.1], [0.71, 3.2, 12.02], [10.15, 8.25, 9.29]], "Si": [[4.03, 11.14, 11.54], [10.73, 3.1, 5.43], [5.81, 11.4, 4.07], [6.82, 7.7, 1.63], [9.78, 5.08, 0.76], [11.5, 12.01, 13.37], [9.55, 8.61, 13.31], [10.16, 6.39, 12.67], [8.22, 9.17, 5.07], [5.65, 4.94, 12.9], [10.63, 6.97, 4.58], [9.53, 13.37, 10.49], [13.68, 12.85, 13.61], [1.17, 6.23, 6.88], [4.32, 4.45, 3.78], [12.39, 6.68, 11.78], [7.33, 11.28, 2.26], [0.34, 5.37, 12.73], [5.1, 2.8, 2.28], [3.28, 6.17, 2.44], [3.18, 1.93, 1.09], [11.17, 9.96, 12.29], [7.82, 5.64, 2.04], [4.62, 8.18, 2.29], [6.85, 6.55, 11.74], [11.83, 1.56, 6.76], [0.36, 5.23, 4.93], [8.18, 9.18, 2.75], [11.33, 13.32, 9.05], [10.67, 10.26, 10.08], [5.55, 10.02, 13.04], [7.2, 8.32, 13.22], [3.73, 9.99, 9.42], [2.66, 12.38, 13.09], [11.68, 7.41, 2.56], [10.24, 9.04, 1.69], [3.27, 3.04, 7.66], [3.14, 2.89, 5.22], [6.66, 3.94, 0.93], [0.93, 2.98, 4.57], [12.37, 0.48, 3.41], [0.96, 6.32, 2.91], [4.26, 13.41, 8.23], [13.58, 1.06, 5.31]], "Te": [[8.35, 3.58, 5.91], [11.42, 5.04, 8.17], [5.66, 8.12, 9.99], [8.21, 1.55, 9.88], [1.16, 4.24, 8.44], [5.51, 12.94, 10.45], [7.2, 7.08, 6.15], [8.77, 2.75, 0.25], [12.55, 1.64, 9.17], [5.31, 3.96, 8.92], [10.35, 13.32, 6.67], [3.54, 7.08, 6.67], [7.23, 11.17, 6.16], [13.04, 1.24, 1.05]]}}, "density": {"method": "The volume that VASP's r²SCAN+rVV10 gave after the learned potential's quench.", "known_error": "It was about 4% under the measured density in 32 chalcogenide glasses and films.", "g_per_cm3": 3.91}, "thermal_conductivity": {"method": "Calculated by the harmonic theory of Allen and Feldman, in r²SCAN+rVV10 without spin, by our plane-wave PAW DFT code. That relaxed the cell's atoms again at its volume, to 0.003 eV/Å, and found its force constants by perturbation theory, at 300 eV and Γ. They were interpolated to 4×4×4 wavevectors. The long-ranged forces of the Born charges are left out in this cell, where the filled and empty levels at that k-point, which may be a defect's, lie within 0.5 eV, and the levels there are smeared by 0.05 eV. A mode's diffusivity sums its couplings to the others by the heat flux, and we gave that sum's delta function a Gaussian's standard deviation of 0.57 meV, which is four spacings of the lower half of the modes. The modes have Bose–Einstein statistics, and the structure is frozen at every temperature. Anharmonicity, the long free paths of sound waves, any electrons' heat and a film's interfaces are left out.", "known_error": "It usually reads low, and it failed its check on changes. For about 35 chalcogenide glasses and films at room temperature, it gave a median of about 0.75 of the measured value, and 0.6 to 1.15 for eight in ten. Most bulk selenides read about 0.7, as did Ge₂Sb₂Te₅, the best-measured film, while one laboratory's films and two Te-rich glasses mostly read high. It followed the changes among bulk Ge–Ga–Se glasses, but among like tellurides it did worse than assuming none. Other temperatures are unchecked, and many such glasses soften or crystallise below 600 K.", "at_300_k_w_per_m_k": 0.208, "along_x_y_and_z_at_300_k_w_per_m_k": [0.216, 0.232, 0.176], "by_temperature_w_per_m_k": {"100 K": 0.173, "150 K": 0.191, "200 K": 0.2, "250 K": 0.205, "300 K": 0.208, "400 K": 0.211, "500 K": 0.213, "600 K": 0.214}}, "run_times": ["r²SCAN+rVV10 relaxation, perturbation theory and Allen–Feldman sums in our DFT code (100 atoms): 624 s on 16 vCPUs (AMD EPYC)."]}